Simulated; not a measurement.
{"formula": "TlLa(CO3)2", "space_group": "C2/c", "property": "effective masses", "method": {"name": "r²SCAN without spin–orbit coupling or phonons, as the bare bands' conductivity masses, averaged over each edge's carriers at 300 K", "program": "The DFT code and BoltzTraP2 26.3.1"}, "notes": ["A carrier's mass is the harmonic mean over directions.", "The distance to the next band is the least at one k-point, among the states within 0.1 eV of the edge.", "Spin–orbit coupling on its heavy atoms can change the masses markedly.", "Coordinates of k are in the reciprocal axes of the conventional cell.", "The remaining notes are on the crystal's structure and ground state.", "The gap in r²SCAN is typically 20 to 30% too narrow, by our tests.", "With spin–orbit coupling a gap in r²SCAN is usually too narrow, so it needn't be nearer the real one than the gap without."], "caution": "Some of these results are doubtful; see the notes after them.", "structure": {"cell": {"a": 9.034, "b": 9.838, "c": 7.263, "beta": 112.28}, "sites": [["Tl", "4e", 0, 0.1188, 0.25], ["La", "4e", 0, 0.6073, 0.25], ["C", "8f", 0.2325, 0.385, 0.2644], ["O", "8f", 0.093, 0.3864, 0.1185], ["O", "8f", 0.171, 0.213, 0.7148], ["O", "8f", 0.2338, 0.0146, 0.6134]], "relaxed_in": "r²SCAN", "starting_structure": "a calculated one from the Alexandria database"}, "values": {"electron_mass_mₑ": 3.9, "electron_masses_by_direction_mₑ": {"at 4° from the normal to the bc plane": 2.8, "along b": 3.1, "at 4° from c": 13}, "electron_density_of_states_mass_mₑ": 8.6, "effective_density_of_conduction_states_at_300_K_per_cm3": 6.3e+20, "conduction_bottom_at": "zone-boundary point k = (0.5, 0.5, 0)", "distance_to_the_next_conduction_band_eV": 0.0, "hole_mass_mₑ": 3.8, "hole_masses_by_direction_mₑ": {"at 20° from the normal to the ab plane": 1.7, "along b": 9.1, "at 20° from a": 11}, "hole_density_of_states_mass_mₑ": 11, "effective_density_of_valence_states_at_300_K_per_cm3": 9e+20, "valence_top_at": "near k = (0.26, 0.54, 0.07)", "distance_to_the_next_valence_band_eV": 0.06}, "ground_state": {"method": "r²SCAN", "program": "dft", "energy_above_hull_meV_per_atom": 3, "magnetic_order": "none"}, "notes_on_the_results": {"notes": ["The valence band comes within 0.02 eV of its top at the zone-boundary point k = (0.5, 0.5, 0) too.", "HSE06 puts the valence top at Γ, so the holes' masses may differ from these."], "on_the_method": {"known_error": "We have no test on bands as narrow as its electrons' and holes', whose masses depend strongly on the functional, and whose real carriers often hop as small polarons."}}, "run_times": {"this_property": ["r²SCAN single point with band energies, 6 runs (20 atoms, 36 k-points): from 14 s (bands at 55 k-points) to 61 s (bands at 269 k-points) on 16 vCPUs (Intel Xeon), summing to 3.2 min.", "r²SCAN single point with band energies (20 atoms, 36 k-points, bands at 1 k-point): 18 s on 4 vCPUs (Intel Xeon).", "BoltzTraP2, band interpolation and Boltzmann transport (20 atoms, 20 bands, 635 irreducible k-points): 40 s on 4 vCPUs (AMD EPYC).", "Together these used 55 vCPU-minutes."]}}